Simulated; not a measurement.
{"material": "amorphous Ge₂₇As₂₀Te₅₃", "nominal_atomic_percent": {"As": 20.0, "Ge": 27.0, "Te": 53.0}, "how_its_cells_were_made": "A learned potential (a NEP) cooled 6 melts of about 100 atoms (starting temperature 1200 K) at 0.7 K/ps, under 0.3 GPa, and another, PET-MAD, annealed them. VASP, in r²SCAN+rVV10 without spin, then relaxed each glass's atoms and volume at 0 K. The melts were cooled under a load, which was chosen to bring six trial glasses near their measured densities. So fast a quench leaves more disorder than a real glass has, and the composition may really crystallise or unmix.", "cell": "Number 6 of 6. One cell's values scatter about the glass's.", "atoms_in_the_cell": {"As": 20, "Ge": 27, "Te": 53}, "structure": {"method": "A learned potential's quench, last relaxed in r²SCAN+rVV10 by our DFT code.", "cubic_cell_side_angstrom": 14.814, "positions_angstrom": {"As": [[5.74, 4.68, 8.37], [6.27, 6.02, 0.64], [3.11, 10.77, 10.15], [4.97, 2.81, 9.85], [6.46, 10.5, 3.9], [5.23, 9.49, 9.99], [3.07, 1.76, 8.58], [13.25, 1.37, 6.88], [8.39, 2.8, 12.75], [8.85, 0.42, 0.96], [11.27, 1.9, 8.33], [2.87, 13.62, 14.44], [0.45, 8.96, 9.22], [0.9, 12.32, 13.7], [9.03, 2.89, 1.26], [8.67, 2.55, 10.3], [11.25, 5.09, 3.63], [6.82, 1.24, 9.32], [3.97, 7.95, 3.31], [4.89, 9.87, 2.04]], "Ge": [[1.2, 8.82, 0.42], [12.93, 8.6, 10.15], [11.04, 11.16, 4.27], [7.34, 5.71, 2.76], [8.44, 8.19, 10.79], [12.09, 12.43, 7.42], [13.97, 14.02, 13.15], [12.09, 9.63, 14.36], [2.67, 13.92, 2.06], [1.87, 1.01, 13.97], [0.57, 6.72, 8.27], [7.7, 12.27, 2.67], [12.21, 8.43, 6.69], [9.84, 2.46, 6.32], [10.56, 0.39, 4.85], [4.61, 11.71, 5.05], [1.32, 3.92, 6.2], [9.93, 9.32, 7.49], [6.42, 0.13, 0.53], [4.52, 7.74, 12.53], [0.14, 1.54, 0.84], [6.24, 10.47, 7.9], [4.03, 6.25, 1.52], [7.68, 4.78, 9.97], [3.54, 14.14, 8.32], [0.72, 4.97, 2.48], [10.84, 5.99, 12.11]], "Te": [[9.94, 8.15, 13.33], [7.21, 2.45, 7.0], [14.41, 4.03, 0.34], [12.14, 12.71, 11.8], [9.73, 6.28, 1.88], [9.19, 11.44, 6.13], [14.67, 11.31, 1.04], [12.69, 0.45, 0.22], [4.03, 13.17, 10.71], [3.16, 4.14, 2.78], [0.15, 7.54, 2.7], [14.64, 3.16, 8.25], [13.69, 7.41, 14.65], [2.69, 6.35, 14.11], [12.97, 6.03, 7.44], [10.93, 3.6, 13.1], [2.43, 11.79, 3.59], [0.93, 0.74, 3.16], [11.17, 2.51, 2.75], [14.3, 10.03, 7.06], [3.71, 2.86, 13.76], [8.33, 12.21, 10.18], [6.56, 8.6, 0.37], [6.01, 6.94, 4.63], [7.99, 14.51, 4.09], [0.53, 0.93, 11.75], [2.16, 6.38, 6.24], [12.95, 12.82, 4.84], [4.82, 0.48, 2.57], [7.07, 5.93, 12.17], [5.63, 1.04, 12.98], [1.39, 13.27, 7.05], [11.65, 8.66, 4.16], [7.19, 3.14, 3.13], [9.73, 5.08, 5.76], [9.24, 0.32, 13.15], [3.35, 2.28, 6.05], [14.27, 3.72, 4.39], [4.01, 6.56, 9.88], [10.05, 11.5, 1.9], [13.42, 6.46, 11.78], [13.59, 10.33, 12.19], [10.08, 14.4, 7.8], [10.01, 6.04, 9.56], [6.69, 12.38, 0.22], [6.81, 10.56, 11.79], [10.42, 10.31, 9.9], [7.63, 8.09, 7.78], [3.91, 9.79, 6.67], [1.64, 5.17, 10.17], [5.44, 13.79, 6.51], [2.61, 9.74, 12.54], [14.03, 14.19, 8.49]]}}, "density": {"method": "The volume that VASP's r²SCAN+rVV10 gave after the learned potential's quench.", "known_error": "It was about 4% under the measured density in 32 chalcogenide glasses and films.", "g_per_cm3": 5.22}, "thermal_conductivity": {"method": "Calculated by the harmonic theory of Allen and Feldman, in r²SCAN+rVV10 without spin, by our plane-wave PAW DFT code. That relaxed the cell's atoms again at its volume, to 0.003 eV/Å, and found its force constants by perturbation theory, at 300 eV and Γ. They were interpolated to 4×4×4 wavevectors, with the long-ranged forces of the Born charges. A mode's diffusivity sums its couplings to the others by the heat flux, and we gave that sum's delta function a Gaussian's standard deviation of 0.32 meV, which is four spacings of the lower half of the modes. The modes have Bose–Einstein statistics, and the structure is frozen at every temperature. Anharmonicity, the long free paths of sound waves, any electrons' heat and a film's interfaces are left out.", "known_error": "It usually reads low, and it failed its check on changes. For about 35 chalcogenide glasses and films at room temperature, it gave a median of about 0.75 of the measured value, and 0.6 to 1.15 for eight in ten. Most bulk selenides read about 0.7, as did Ge₂Sb₂Te₅, the best-measured film, while one laboratory's films and two Te-rich glasses mostly read high. It followed the changes among bulk Ge–Ga–Se glasses, but among like tellurides it did worse than assuming none. Other temperatures are unchecked, and many such glasses soften or crystallise below 600 K.", "at_300_k_w_per_m_k": 0.136, "along_x_y_and_z_at_300_k_w_per_m_k": [0.14, 0.15, 0.117], "by_temperature_w_per_m_k": {"100 K": 0.127, "150 K": 0.132, "200 K": 0.134, "250 K": 0.135, "300 K": 0.136, "400 K": 0.136, "500 K": 0.137, "600 K": 0.137}}, "dielectric_response": {"method": "Perturbation theory in r²SCAN+rVV10 by our DFT code, on one shifted k-point, with the ions' part from the harmonic modes at Γ. One soft mode can dominate that part in a cell.", "known_error": "These weren't checked against measurements, and defect levels in a quenched cell's gap can inflate them. In 99 chalcogenide cells the electronic constant was a median 6% above that of a method in VASP, and the static one 9%. In this cell, the program warned that the k-points may be too few for this response.", "electronic_dielectric_constant": 13.9, "static_dielectric_constant": 23.2, "mean_born_charges_e": {"As": 0.35, "Ge": 2.02, "Te": -1.16}}, "run_times": ["r²SCAN+rVV10 relaxation, perturbation theory with a field and Allen–Feldman sums in our DFT code (100 atoms): 3,163 s on 16 vCPUs (AMD EPYC)."]}